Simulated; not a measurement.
{"formula": "SrBi2Nb2O9", "space_group": "Cmc2_1", "property": "relaxed structure and ground state", "method": {"name": "vdW-DF3-opt2", "program": "VASP 6.6.1", "in_general": "The crystal is relaxed with density functional theory in VASP, a plane-wave PAW code, using vdW-DF3-opt2, a nonlocal van der Waals functional, with spin. DFT starts from a learned potential's guess (PET-MAD or PET-OMat) where that lies near the starting structure, and from the starting structure too where the guess goes far. A few collinear magnetic orders are tried wherever a moment survives, and the relaxation keeps the starting symmetry unless such an order lowers it. All this is at 0 K, for perfectly ordered crystals, without zero-point energy, spin–orbit coupling or a Hubbard U. VASP gives the energies, forces and stresses, and our own optimiser moves the atoms and the cell, with the stress corrected for the finite cutoff.", "caveats": ["Spin–orbit coupling, which is left out, may narrow this gap. In our tests on 266 insulators with bismuth, pooled over methods from PBE and r²SCAN to hybrids and G₀W₀, it took 0.45 eV off the gap in the median, and up to 1.7."]}, "structure": {"cell": {"a": 24.884, "b": 5.562, "c": 5.565}, "sites": [["Sr", "4a", 0, 0.2485, 0], ["Bi", "8b", 0.1995, 0.2219, 0.056], ["Nb", "8b", 0.0842, 0.2511, 0.4919], ["O", "4a", 0, 0.2998, 0.4626], ["O", "8b", 0.0678, 0.0231, 0.7411], ["O", "8b", 0.086, 0.4667, 0.1889], ["O", "8b", 0.1579, 0.1825, 0.4635], ["O", "8b", 0.2485, 0.4884, 0.2761]], "relaxed_in": "vdW-DF3-opt2", "starting_structure": "a calculated one from the Materials Project", "before_relaxation": {"space_group": "Cmc2_1", "cell": {"a": 25.405, "b": 5.648, "c": 5.688}, "sites": [["Sr", "4a", 0, 0.2484, 0], ["Bi", "8b", 0.2003, 0.2138, 0.0822], ["Nb", "8b", 0.0827, 0.2513, 0.4919], ["O", "4a", 0, 0.3065, 0.4506], ["O", "8b", 0.0653, 0.0242, 0.7326], ["O", "8b", 0.0863, 0.471, 0.1856], ["O", "8b", 0.1551, 0.1689, 0.4544], ["O", "8b", 0.2493, 0.4784, 0.291]]}}, "values": {"volume_Å3_per_atom": 13.75, "density_g_per_cm3": 7.2, "formation_energy_eV_per_atom": -2.494, "band_gap_eV": 2.4, "least_direct_gap_eV": 2.4, "magnetic_order": "none"}, "notes_on_the_results": {"notes": ["Relaxed SrBi₂Nb₂O₉: space group Cmc2_1, 28 atoms in the primitive cell, 13.75 Å³ per atom, 7.20 g/cm³", "Neighbours: Sr has 12 O (8 at 2.52 to 2.68 and 4 at 3.00 to 3.18 Å) [distorted SrO₁₂ cuboctahedron]. Bi has 6 O at 2.21 to 2.55 Å. Nb has 6 O at 1.88 to 2.12 Å [NbO₆ octahedron, uneven bonds, angles 81 to 101°]. O1 has 2 Nb at 2.12 Å (163° apart) and 4 Sr (2 at 2.52 to 2.59 and 2 at 3.00 to 3.06 Å). O2 has 2 Nb at 1.92 and 2.11 Å (156° apart) and 2 Sr at 2.55 and 2.63 Å. O3 has 2 Nb at 1.92 and 2.07 Å (160° apart) and 2 Sr at 2.68 and 3.18 Å. O4 has 1 Nb at 1.88 Å and 2 Bi at 2.50 and 2.53 Å. O5 has 4 Bi at 2.21 to 2.55 Å. The shortest Sr–Nb distance is 3.45 Å, Bi–Bi 3.72 Å, Bi–Nb 3.76 Å, Sr–Sr 3.92 Å and Nb–Nb 3.93 Å.", "Formation energy: −2.494 eV per atom, from fcc Sr (space group Fm-3m), rhombohedral Bi (space group R-3m), bcc Nb (space group Im-3m) and O₂ molecules.", "Magnetism: no moments survive from a start with parallel spins.", "Band gap (vdW-DF3-opt2): 2.40 eV, direct, at the zone-boundary point k = (1, 0, 0). The conduction bands are as low at Γ, to within 0.01 eV. Spin–orbit coupling, which is left out, may narrow this gap. In our tests on 266 insulators with bismuth, pooled over methods from PBE and r²SCAN to hybrids and G₀W₀, it took 0.45 eV off the gap in the median, and up to 1.7. Here k is in the reciprocal axes of the conventional cell."]}, "run_times": {"this_calculation": ["The learned potential PET-MAD, first guess at the structure, which DFT may not use (28 atoms): 14 s on 4 vCPUs (AMD EPYC).", "VASP, vdW-DF3-opt2 single point, 2 runs (28 atoms): 4.8 min (20 k-points, spin-polarised, light settings) and 5.8 min (60 k-points) on 32 vCPUs (AMD EPYC).", "The learned potential PET-OMat, finite-difference Hessian to precondition DFT's relaxation (28 atoms): 15 s on 4 vCPUs (AMD EPYC).", "VASP, vdW-DF3-opt2 relaxation (28 atoms, 20 k-points, 5 steps): 11 min on 32 vCPUs (AMD EPYC).", "VASP, vdW-DF3-opt2 single point with band energies (28 atoms, 36 k-points, bands at 53 k-points): 15 min on 32 vCPUs (AMD EPYC).", "Together these used 20 vCPU-hours."]}}